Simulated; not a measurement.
{"formula": "Co6GaB2", "space_group": "Immm", "property": "relaxed structure and formation energy", "method": {"name": "r²SCAN", "program": "dft", "known_error": "On magnetic metals in our tests, it missed measured formation enthalpies by 0.08 eV per atom and volumes by 2% on average. Its competing phases and elements may have used any of our builds. Put on one zero, their energies agreed within 0.13 meV per atom in nine of ten, but about one magnetic run in fifty ended in another state."}, "notes": ["A learned potential took the relaxation's first steps, and DFT finished it. No distortion of lower symmetry was looked for, except any that an order of spins or orbitals brings, so the crystal may be unstable against one.", "The hull is built from a list of measured and predicted phases of these elements, in the same method. Most of those were relaxed by a learned potential and then loosely by DFT, which in a few left the potential's cell as it was.", "In our tests the cohesive energies of 22 transition metals missed by 0.4 eV per atom on average, and a compound carries its elements' errors in proportion.", "The states at the Fermi level are averaged over about 0.1 eV.", "A label such as Co1 counts that element's sites, in the structure's order.", "Our list of phases has no other structure of this formula, so none was compared.", "r²SCAN puts the magnetic metals Cr, Fe and Co too low in energy beside many of their compounds, so one that has been made can seem unstable, most of all where that element is among its competing phases. In our tests, the formation energies of CoSb, Co₂P, Zr₂Co, HfCo₂, FeGe, FeSi and Cr₃Si lay about 0.1 to 0.2 eV per atom above measured ones, but those of Pt's alloys with Cr or Fe (CrPt₃, FePt, FePt₃ and Fe₃Pt) lay about as far below.", "r²SCAN can give a metal moments that are too large, or that the real one lacks, and can choose the wrong order."], "values": {"formation_energy_eV_per_atom": -0.094, "energy_above_hull_meV_per_atom": 75, "cohesive_energy_eV_per_atom": 4.94, "band_gap_eV": 0.0, "states_at_fermi_level_per_eV_per_atom": 0.74, "unenhanced_sommerfeld_coefficient_mJ_per_K2_per_mol_of_atoms": 1.74, "density_g_per_cm3": 8.53, "volume_Å3_per_atom": 9.62, "magnetic_order": "ferromagnetic", "kind_of_order_is_decided_in_this_method": true, "net_moment_μB_per_formula_unit": 7.39, "dimensions_of_bonding": 3, "is_polar": false, "nearest_neighbours_Å": {"B–B": 1.78, "Co–B": 2.01, "Co–Ga": 2.31}, "neighbours": {"Co1": "2 B at 2.07 and 2.27 Å, 2 Ga at 2.31 and 2.42 Å and 8 Co at 2.44 to 2.69 Å", "Co2": "3 B (1 at 2.01 and 2 at 2.15 Å), 10 Co at 2.44 to 2.75 Å and 1 Ga at 2.45 Å", "Co3": "3 B (2 at 2.09 and 1 at 2.26 Å), 2 Ga at 2.37 and 2.52 Å and 10 Co at 2.49 to 2.74 Å", "Ga1": "8 Co (4 at 2.31 and 4 at 2.37 Å) and 2 B at 2.42 Å", "Ga2": "12 Co (4 at 2.42, 4 at 2.45 and 4 at 2.52 Å) [icosahedron]", "B1": "1 B at 2.01 Å, 8 Co (2 at 2.07, 4 at 2.15 and 2 at 2.26 Å) and 1 Ga at 2.42 Å", "B2": "1 B at 1.78 Å and 8 Co (2 at 2.01, 4 at 2.09 and 2 at 2.27 Å)"}, "shortest_distances_of_other_pairs_Å": {"Ga–Ga": 3.78}, "lowest_mixture_of_other_formulas": [{"formula": "CoB", "space_group": "Pnma", "share_of_atoms": 0.444, "formation_energy_eV_per_atom": -0.287, "structure_is_from": "the Materials Project"}, {"formula": "Co", "share_of_atoms": 0.333}, {"formula": "CoGa", "space_group": "Pm-3m", "share_of_atoms": 0.222, "formation_energy_eV_per_atom": -0.189, "structure_is_from": "the Materials Project"}], "energy_above_that_mixture_meV_per_atom": 75}, "structure": {"cell": {"a": 6.686, "b": 6.849, "c": 7.565}, "sites": [["Co", "8l", 0, 0.2074, 0.2403], ["Co", "8m", 0.3027, 0, 0.3182], ["Co", "8n", 0.2956, 0.1917, 0], ["Ga", "2a", 0, 0, 0], ["Ga", "2c", 0.5, 0.5, 0], ["B", "4g", 0, 0.3532, 0], ["B", "4j", 0.5, 0, 0.1179]], "relaxed_in": "r²SCAN", "before_relaxation": {"source": "a calculated one from the Alexandria database", "space_group": "Immm", "cell": {"a": 6.703, "b": 6.937, "c": 7.548}, "sites": [["Co", "8l", 0, 0.2104, 0.2401], ["Co", "8m", 0.3033, 0, 0.3174], ["Co", "8n", 0.2942, 0.1923, 0], ["Ga", "2a", 0, 0, 0], ["Ga", "2c", 0.5, 0.5, 0], ["B", "4g", 0, 0.356, 0], ["B", "4j", 0.5, 0, 0.1181]]}}, "notes_on_the_results": {"notes": ["The formation energy is relative to ferromagnetic fcc Co (lower in r²SCAN than its usual form), α-Ga and α-rhombohedral B."]}, "run_times": {"relaxation_and_ground_state": ["The learned potential PET-OMat, first guess at the structure, which DFT may not use (18 atoms): 10 s on 4 vCPUs (AMD EPYC).", "r²SCAN single point, 11 runs (spin-polarised): from 9 s (18 atoms, 4×4×4 k-mesh) to 59 s (36 atoms, 256 k-points) on 16 vCPUs (AMD EPYC), summing to 6.3 min.", "r²SCAN single point, 8 runs (light settings): from 12 s (18 atoms, 256 k-points) to 5.2 min (36 atoms, 128 k-points, spin-polarised) on 4 vCPUs, summing to 18 min.", "r²SCAN relaxation, 2 runs (18 atoms, 6×6×6 k-mesh, spin-polarised): 24 s (6 steps) and 45 s (7 steps) on 16 vCPUs (AMD EPYC).", "r²SCAN relaxation (36 atoms, 120 k-points, spin-polarised, 6 steps): 6 s on one H100 GPU.", "r²SCAN single point, 2 runs (18 atoms, 256 k-points, spin-polarised, light settings): 2.9 to 3.0 min each on 16 vCPUs (AMD EPYC).", "r²SCAN single point, 2 runs (spin-polarised, light settings): 58 s (18 atoms, 256 k-points) and 2.6 min (36 atoms, 128 k-points) on one H100 GPU.", "r²SCAN single point (36 atoms, 128 k-points, spin-polarised, light settings): 14 min on 32 vCPUs (AMD EPYC).", "r²SCAN single point, with its SCF unconverged (18 atoms, 256 k-points, spin-polarised, light settings): 5.7 min on 4 vCPUs (AMD EPYC 9R14).", "r²SCAN single point, with its SCF unconverged (36 atoms, 128 k-points, spin-polarised, light settings): 10 min on 16 vCPUs (AMD EPYC).", "r²SCAN single point with band energies (18 atoms, 8×8×8 k-mesh, bands at 244 k-points, spin-polarised): 5 s on one H100 GPU.", "Together these used 15 vCPU-hours and 3.7 min of an H100."]}}